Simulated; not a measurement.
{"formula": "K2MgCl4", "space_group": "I4/mmm", "property": "Seebeck coefficient against doping and temperature", "of": {"carriers": "electrons"}, "method": {"name": "Boltzmann equation at a constant relaxation time, on HSE06's bands with spin–orbit coupling, as our own script fitted them to its levels and r²SCAN's", "program": "Our DFT code and BoltzTraP2 26.3.1", "known_error": "In our only tests with gaps over 1 eV in r²SCAN, on three oxides and TiCoSb, whose gaps reach 2.2 eV, it fell short of all 14 measured coefficients, typically by a third."}, "notes": ["BoltzTraP2 interpolated the bands from 97 k-points that symmetry leaves distinct, and misses further points near the edges by about 2 meV.", "Each mass is that of one parabolic band with as many electrons and the same conductivity or Seebeck coefficient.", "The values without an axis are for grains of all orientations side by side.", "While one sign of carrier conducts, the coefficient depends on how the relaxation time changes with energy, and not on its length. The second set of values has scattering in proportion to the density of states, which in doped crystals missed measurements by more, nearly always falling short, and sometimes had the wrong sign.", "The highest power factor is sought among the dopings of 10¹⁷ to 10²¹ per cm³ that give the coefficient the carriers' own sign, and leave the Fermi level within 0.5 eV of the gap.", "Doping only moves the Fermi level in the static crystal's bands, which is crude at 10²¹ per cm³. Phonon drag and polarons are left out, and whether the crystal can be so doped or so heated isn't calculated.", "The remaining notes are on the crystal's structure and ground state.", "The gap of a halide in r²SCAN+rVV10 is typically 25 to 35% too narrow, by our tests."], "caution": "Some of these results are doubtful; see the notes after them.", "values": {"net_doping_per_cm3": [1e+18, 1e+19, 1e+20, 1e+21], "seebeck_coefficient_microvolt_per_K": {"300 K": [-379, -190, -57, null], "600 K": [-468, -274, -107, null], "900 K": [-522, -325, -146, null]}, "seebeck_coefficient_with_scattering_by_density_of_states_microvolt_per_K": {"300 K": [-330, -149, -35, null], "600 K": [-420, -227, -72, null], "900 K": [-471, -276, -103, null]}, "seebeck_coefficient_by_axis_microvolt_per_K": {"a": {"300 K": [-379, -190, -57, null], "600 K": [-469, -274, -107, null], "900 K": [-523, -326, -147, null]}, "c": {"300 K": [-379, -191, -56, null], "600 K": [-468, -273, -105, null], "900 K": [-520, -323, -142, null]}}, "conductivity_over_relaxation_time_1e18_per_ohm_m_s": {"300 K": [0.068, 0.67, 6.4, null], "600 K": [0.066, 0.66, 6.3, null], "900 K": [0.064, 0.64, 6.1, null]}, "conductivity_over_relaxation_time_by_axis_1e18_per_ohm_m_s": {"a": {"300 K": [0.07, 0.69, 6.6, null], "600 K": [0.068, 0.68, 6.5, null], "900 K": [0.066, 0.66, 6.4, null]}, "c": {"300 K": [0.064, 0.64, 6.0, null], "600 K": [0.062, 0.62, 5.9, null], "900 K": [0.06, 0.6, 5.7, null]}}, "fermi_level_above_the_conduction_band_bottom_eV": {"300 K": [-0.05, 0.02, 0.18, null], "600 K": [-0.15, -0.02, 0.17, null], "900 K": [-0.28, -0.09, 0.15, null]}, "conductivity_mass_in_electron_masses": {"300 K": [0.42, 0.42, 0.44, null], "600 K": [0.43, 0.43, 0.45, null], "900 K": [0.44, 0.44, 0.46, null]}, "seebeck_mass_in_electron_masses": {"300 K": [0.41, 0.41, 0.42, null], "600 K": [0.41, 0.41, 0.42, null], "900 K": [0.42, 0.42, 0.42, null]}, "highest_power_factor_over_relaxation_time_1e10_W_per_m_K2_s": {"300 K": 2.7, "600 K": 7.3, "900 K": 13}, "doping_at_that_power_factor_per_cm3": {"300 K": 2e+19, "600 K": 6e+19, "900 K": 1e+20}, "seebeck_coefficient_at_that_power_factor_microvolt_per_K": {"300 K": -131, "600 K": -135, "900 K": -138}, "gap_of_these_bands_eV": 6.37}, "structure": {"cell": {"a": 4.896, "c": 15.502}, "sites": [["K", "4e", 0, 0, 0.3583], ["Mg", "2a", 0, 0, 0], ["Cl", "4c", 0, 0.5, 0], ["Cl", "4e", 0, 0, 0.1612]], "relaxed_in": "r²SCAN+rVV10", "starting_structure": "a calculated one from the Materials Project"}, "ground_state": {"method": "r²SCAN+rVV10", "program": "our DFT code", "energy_above_hull_meV_per_atom": 14, "magnetic_order": "none"}, "notes_on_the_results": {"notes": ["The bands are r²SCAN's, corrected by a fit to HSE06's own levels at 56 k-points. Near the edges the fit misses a point that is left out of it by about 2 meV, on average.", "The bands have a gap of 6.37 eV, against a gap of 5.79 eV in r²SCAN with spin–orbit coupling.", "Within 0.3 eV of their bottom, the conduction bands have minima at Γ (one valley).", "A null Seebeck coefficient at one doping is where the Fermi level would lie over 0.5 eV beyond the gap, which wasn't calculated.", "The remaining notes are on the crystal's structure and ground state.", "Only estimates put some other structures of this formula higher, so one may still be lower. They rest partly on a stored DFT result in ABINIT's r²SCAN, shifted by a fit to the scale of our DFT code's r²SCAN+rVV10, and partly on a structure that a learned potential relaxed, and DFT didn't."]}, "run_times": {"this_property": ["Our DFT code, r²SCAN single point, 2 runs (7 atoms): 5 s (75 k-points) and 8 s (243 k-points) on 4 vCPUs (AMD EPYC).", "Our DFT code, r²SCAN single point with band energies, 2 runs (7 atoms, 75 k-points): 6 s (bands at 7 k-points) and 8 s (bands at 39 k-points) on 4 vCPUs (AMD EPYC).", "Our DFT code, r²SCAN+SOC single point with band energies, 2 runs (7 atoms, 75 k-points): 6 s (bands at 30 k-points) and 42 s (bands at 85 k-points) on 16 vCPUs.", "Our DFT code, r²SCAN+SOC single point with band energies, 3 runs (7 atoms, 75 k-points): from 14 s (bands at 6 k-points) to 20 s (bands at 16 k-points) on 4 vCPUs (Intel Xeon), summing to 49 s.", "Gaussian-process model of a hybrid's correction to the bands, 3 runs: 1 to 2 s each on 4 vCPUs (AMD EPYC), summing to 5 s.", "Our DFT code, HSE06+SOC single point with band energies, 2 runs (7 atoms, 32 k-points, light settings): 29 s (bands at 20 k-points) and 37 s (bands at 28 k-points) on 16 vCPUs (AMD EPYC).", "BoltzTraP2, band interpolation and Boltzmann transport (7 atoms, 10 bands, 97 irreducible k-points): 5 s on 4 vCPUs (AMD EPYC).", "BoltzTraP2, band interpolation and search for valleys (7 atoms, 10 bands, 97 irreducible k-points): 3 s on 4 vCPUs (AMD EPYC).", "Together these used 36 vCPU-minutes."]}}